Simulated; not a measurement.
{"formula": "RbK(NH2)2", "space_group": "Pm", "property": "Bader charges", "method": {"name": "r²SCAN+rVV10, with Bader's analysis of the density", "program": "our DFT code", "known_error": "In our tests on over 100 crystals, our DFT code's and VASP's mean charges of an element differed by 0.01 e in the median, and by about 0.3 e at most, in perchlorates, where our DFT code's match a calculation with all the electrons."}, "notes": ["A Bader charge is not an oxidation state: in a salt it's usually smaller, and in an alloy it also counts how the atoms share the space.", "Our own script averages the atoms' charges, and gives any maximum of the density on a bond between two like atoms of a non-metal or metalloid to those atoms.", "The remaining notes are on the crystal's structure and ground state.", "The gap in r²SCAN+rVV10 is typically 20 to 30% too narrow, by our tests."], "values": {"mean_charges_e": {"Rb": 0.81, "K": 0.83, "N": -1.34, "H": 0.26}, "mean_basin_volumes_Å3": {"Rb": 26.5, "K": 21.8, "N": 21.4, "H": 4.7}}, "structure": {"cell": {"a": 4.665, "b": 3.801, "c": 6.24, "beta": 96.82}, "sites": [["Rb", "1a", 0, 0, 0], ["K", "1b", 0.4323, 0.5, 0.6129], ["N", "1a", 0.9373, 0, 0.5371], ["N", "1b", 0.496, 0.5, 0.0741], ["H", "2c", 0.5328, 0.2924, 0.1785], ["H", "2c", 0.9028, 0.2075, 0.4323]], "relaxed_in": "r²SCAN+rVV10", "starting_structure": "a calculated one from the Open Quantum Materials Database"}, "ground_state": {"method": "r²SCAN+rVV10", "program": "our DFT code", "energy_above_hull_meV_per_atom": 6, "magnetic_order": "none"}, "run_times": {"this_property": ["Our DFT code, r²SCAN+rVV10 single point with Bader charges (8 atoms, 336 k-points): 10 s on 4 vCPUs (AMD EPYC)."]}}